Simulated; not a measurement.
{"formula": "VP2O7", "space_group": "P2_1", "property": "band gap and magnetic moments under pressure", "method": {"name": "r²SCAN+U (U = 1 eV on V), from cells of slightly less and more volume with the shape and atoms relaxed, at 0 K", "program": "dft", "known_error": "In our tests of r²SCAN on nine mostly stiff crystals without moments, the gap's dE/d ln V was on average 1.0 eV from the measured one and its dE/dP 7 meV per GPa, though a soft crystal's error per GPa can be many times that, and those tests say nothing of a magnet's slopes."}, "notes": ["The remaining notes are on the crystal's structure and ground state.", "r²SCAN+U can choose the wrong magnetic order, or give one to a crystal that really has none.", "A U can give moments to a compound with one d electron that really has none, as it does the metal SrVO₃, and VO₂, whose ions really pair."], "caution": "Some of these results are doubtful; see the notes after them.", "structure": {"cell": {"a": 4.803, "b": 7.908, "c": 6.891, "beta": 105.98}, "sites": [["V", "2a", 0.2122, 0, 0.2263], ["P", "2a", 0.2335, 0.2689, 0.602], ["P", "2a", 0.3927, 0.6822, 0.0094], ["O", "2a", 0.0294, 0.8251, 0.3296], ["O", "2a", 0.1358, 0.1669, 0.4111], ["O", "2a", 0.1559, 0.5511, 0.9634], ["O", "2a", 0.2799, 0.8604, 0.0145], ["O", "2a", 0.4111, 0.1391, 0.7687], ["O", "2a", 0.4117, 0.1721, 0.1317], ["O", "2a", 0.4257, 0.4189, 0.5903]], "relaxed_in": "r²SCAN+U (U = 1 eV on V)", "starting_structure": "a measured one from the Crystallography Open Database"}, "values": {"gap_slope_with_pressure_meV_per_GPa": 11.1, "gap_slope_with_log_volume_eV": -0.65, "least_direct_gap_slope_with_log_volume_eV": -0.74, "log_moment_slope_with_log_volume": 0.28, "hydrostatic_bulk_modulus_GPa": 58.1}, "ground_state": {"method": "r²SCAN+U", "program": "dft", "energy_above_hull_meV_per_atom": 0, "band_gap_eV": 1.11, "magnetic_order": "ferromagnetic", "kind_of_order_is_decided_in_this_method": false}, "notes_on_the_results": {"notes": ["With 2% less and more volume (steps of 0.02 in ln V), and the shape and atoms relaxed, in the same magnetic order, the pressure changes by +1.14 and −1.18 GPa, which is a bulk modulus of 58.1 GPa. Each 1% of volume changes a by 0.22%, b by 0.54% and c by 0.02%, and the angles too.", "The r²SCAN+U gap changes by +12 meV when squeezed and by −14 meV when stretched, so dE/d ln V is −0.65 eV and dE/dP is 11.1 meV per GPa.", "The least direct gap changes by +14 meV when squeezed and by −16 meV when stretched, so its dE/d ln V is −0.74 eV and its dE/dP is 12.7 meV per GPa.", "The integral of the spin density's size, which is 0.12 μB per atom, changes by −0.51% when squeezed and by +0.60% when stretched, so d ln m/d ln V is 0.28. The net moment doesn't change.", "A slope of under 1 eV in the volume is within the method's error, so even its sign is unsure.", "The remaining notes are on the crystal's structure and ground state.", "The magnetic order is undecided, since the lowest states are too close to rank with confidence.", "The gap depends on the order: in r²SCAN+U and on the same k-points, another state, with opposed spins and no net moment, has a gap that is 0.26 eV wider."]}, "run_times": {"this_property": ["r²SCAN+U relaxation in a fixed cell, 9 runs (20 atoms, 160 k-points, spin-polarised): from 49 s (5 steps) to 1.9 min (7 steps) on 16 vCPUs (AMD EPYC), summing to 12 min.", "r²SCAN+U single point with band energies, 3 runs (20 atoms, 160 k-points, spin-polarised): from 28 s (bands at 52 k-points) to 42 s (bands at 64 k-points) on 16 vCPUs, summing to 1.8 min.", "Together these used 3.6 vCPU-hours."]}}